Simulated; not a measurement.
{"formula": "Y5Tl4In", "space_group": "P4/mmm", "property": "orbital make-up of the electronic states", "method": {"name": "r²SCAN, with Löwdin's projections of the states", "program": "our DFT code", "known_error": "In our tests on 61 crystals, our DFT code and VASP agreed within 0.05 eV on a centre and 1 point on a share nine times in ten, but another choice of orbitals often changes a share by 10 to 60% of itself, and typically moves a centre by 0.1 eV, or by 0.3 for an early metal's d and 0.7 for a metal's p."}, "notes": ["Our DFT code projects the states on free atoms' orbitals, made orthogonal by Löwdin's method, and our own script averages over energy, so counts and shares are approximate.", "A shell's centre is the mean energy of the middle 80% of its filled states, over all its element's atoms, and its marks are the means around their 10% and 90% points. Its count includes its share of the bonds, so a formally empty shell has one too.", "Energies are from the Fermi level, and states are counted down to −17 eV. A shell may have gaps between its marks, so its centre is a mean and needn't be a level. Weight in a distant band can pull a mark far out, and the centre too.", "Densities of states are of both spins, and are converged to about 5%, except beside narrow peaks and in dips. Those at the Fermi level are averaged over about 0.1 eV, so beside a steep edge they take in its tail.", "The rest of the states lies in shells that aren't named, such as most elements' outer s, or in no orbital, as between the atoms. Most metals' empty p shells aren't projected on, so their neighbours' counts and shares take in part of that weight.", "The d shell of Y is wide enough to take in part of the neighbours' states, so its weight in the filled states and at the Fermi level can be too high.", "These states are calculated without spin–orbit coupling, which would split In 5p and Tl 6p."], "caution": "The crystal's structure or ground state is in some doubt; see the notes after the results.", "values": {"filled_shells": {"Y 4d": {"electrons_per_atom": 2.0, "centre_eV": -2.06, "lower_mark_eV": -6.9, "upper_mark_eV": -0.2}, "Tl 6s": {"electrons_per_atom": 1.3, "centre_eV": -7.1, "lower_mark_eV": -8.4, "upper_mark_eV": -4.1}, "Tl 6p": {"electrons_per_atom": 2.2, "centre_eV": -2.11, "lower_mark_eV": -5.5, "upper_mark_eV": -0.6}, "In 5s": {"electrons_per_atom": 1.2, "centre_eV": -5.91, "lower_mark_eV": -7.2, "upper_mark_eV": -3.2}, "In 5p": {"electrons_per_atom": 2.2, "centre_eV": -2.21, "lower_mark_eV": -5.3, "upper_mark_eV": -0.7}}, "states_at_the_fermi_level_per_eV_per_atom": 0.62, "mean_states_per_eV_per_atom_in_ranges_from_the_fermi_level": {"−1.5 to 0 eV": 0.58, "−0.3 to 0 eV": 0.65, "0 to 0.3 eV": 0.48, "0 to 1.5 eV": 1.04}, "shares_at_the_fermi_level_percent": {"Y 4d": 70, "Tl 6p": 17, "Tl 6s": 4, "In 5p": 3, "In 5s": 1, "the rest": 5}, "states_at_the_fermi_level_per_eV_per_atom_of_its_element": {"Y 4d": 0.87, "Tl 6s": 0.06, "Tl 6p": 0.27, "In 5s": 0.049, "In 5p": 0.21}}, "structure": {"cell": {"a": 3.778, "c": 18.88}, "sites": [["Y", "1a", 0, 0, 0], ["Y", "2g", 0, 0, 0.2008], ["Y", "2g", 0, 0, 0.401], ["Tl", "2h", 0.5, 0.5, 0.1004], ["Tl", "2h", 0.5, 0.5, 0.3009], ["In", "1d", 0.5, 0.5, 0.5]], "relaxed_in": "r²SCAN", "starting_structure": "a calculated one from the Alexandria database"}, "ground_state": {"method": "r²SCAN", "program": "our DFT code", "energy_above_hull_meV_per_atom": 30, "magnetic_order": "ferrimagnetic", "kind_of_order_is_decided_in_this_method": false}, "notes_on_the_results": {"notes": ["Within 1.5 eV of the Fermi level the density of states, per eV and atom and averaged over about 0.1 eV, is highest (1.69) at +0.80 eV. Within 1.5 eV of the Fermi level it is lowest (0.42) at +0.25 eV.", "The remaining notes are on the crystal's structure and ground state.", "Started from a learned potential's guess instead, DFT relaxes the crystal into another form, with space group P4/mmm and 26.81 Å³ per atom, which is 5 meV per atom lower, and which the energy above the hull doesn't count.", "The magnetic order is undecided, since the lowest states are too close to rank with confidence. DFT often gives a metal weak moments that the real one lacks, so this one's may not be real."]}, "run_times": {"this_property": ["Our DFT code, r²SCAN single point with density of states, 2 runs (10 atoms, 1,156-point k-mesh for the density of states, spin-polarised): 51 s (243 k-points) and 92 s (588 k-points) on 16 vCPUs (Intel Xeon)."]}}